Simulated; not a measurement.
{"formula": "C32H32N2O3", "space_group": "C2", "property": "orbital make-up of the electronic states", "method": {"name": "r²SCAN+rVV10, with Löwdin's projections of the states", "program": "our DFT code", "known_error": "In our tests on 61 crystals, our DFT code and VASP agreed within 0.05 eV on a centre and 1 point on a share nine times in ten, but another choice of orbitals often changes a share by 10 to 60% of itself, and typically moves a centre by 0.1 eV, or by 0.3 for an early metal's d and 0.7 for a metal's p."}, "notes": ["Our DFT code projects the states on free atoms' orbitals, made orthogonal by Löwdin's method, and our own script averages over energy, so counts and shares are approximate.", "A shell's centre is the mean energy of the middle 80% of its filled states, over all its element's atoms, and its marks are the means around their 10% and 90% points. Its count includes its share of the bonds, so a formally empty shell has one too.", "Energies are from the valence-band top, and states are counted down to −12 eV. A shell may have gaps between its marks, so its centre is a mean and needn't be a level. Weight in a distant band can pull a mark far out, and the centre too.", "The shares of the highest filled and the lowest empty state are means over any states that are degenerate with them. Those within 0.3 eV can differ, since a flatter band nearby can outweigh that state.", "The rest of the states lies in shells that aren't named, such as most elements' outer s, or in no orbital, as between the atoms.", "The remaining notes are on the crystal's structure and ground state.", "In a crystal of molecules, the gap in r²SCAN+rVV10 was typically 35 to 45% narrower than by G₀W₀ in our tests."], "caution": "Some of these results are doubtful; see the notes after them.", "values": {"filled_shells": {"C 2p": {"electrons_per_atom": 2.9, "centre_eV": -4.88, "lower_mark_eV": -9.5, "upper_mark_eV": -1.0}, "H 1s": {"electrons_per_atom": 0.6, "centre_eV": -6.15, "lower_mark_eV": -10.4, "upper_mark_eV": -3.3}, "O 2p": {"electrons_per_atom": 4.8, "centre_eV": -5.34, "lower_mark_eV": -9.5, "upper_mark_eV": -2.2}, "N 2p": {"electrons_per_atom": 3.6, "centre_eV": -6.25, "lower_mark_eV": -10.7, "upper_mark_eV": -1.0}}, "shares_within_0.3_eV_of_the_valence_band_top_percent": {"C 2p": 78, "N 2p": 16, "O 2p": 2, "H 1s": 2, "the rest": 1}, "shares_within_0.3_eV_of_the_conduction_band_bottom_percent": {"C 2p": 90, "N 2p": 2, "H 1s": 2, "the rest": 7}, "shares_of_the_highest_filled_state_percent": {"C 2p": 75, "N 2p": 22, "H 1s": 2, "the rest": 1}, "shares_of_the_lowest_empty_state_percent": {"C 2p": 89, "H 1s": 1, "N 2p": 1, "the rest": 9}}, "structure": {"cell": {"a": 18.032, "b": 5.444, "c": 12.286, "beta": 94.98}, "sites": [["C", "4c", 0.0555, 0, 0.2886], ["C", "4c", 0.0735, 0.4748, 0.6362], ["C", "4c", 0.1055, 0.3014, 0.0858], ["C", "4c", 0.1081, 0.3133, 0.9726], ["C", "4c", 0.1097, 0.6674, 0.6958], ["C", "4c", 0.1135, 0.2863, 0.5927], ["C", "4c", 0.1333, 0.0923, 0.2681], ["C", "4c", 0.1403, 0.1072, 0.146], ["C", "4c", 0.1452, 0.1323, 0.9183], ["C", "4c", 0.1771, 0.9296, 0.0897], ["C", "4c", 0.18, 0.9392, 0.9769], ["C", "4c", 0.1865, 0.6751, 0.7138], ["C", "4c", 0.1908, 0.2956, 0.6108], ["C", "4c", 0.1862, 0.7272, 0.3845], ["C", "4c", 0.1934, 0.9395, 0.3258], ["C", "4c", 0.2283, 0.487, 0.6717], ["H", "4c", 0.013, 0.1142, 0.2451], ["H", "4c", 0.0132, 0.4731, 0.6247], ["H", "4c", 0.0374, 0.9248, 0.9739], ["H", "4c", 0.0484, 0.5995, 0.0916], ["H", "4c", 0.0468, 0.0051, 0.3756], ["H", "4c", 0.0486, 0.8107, 0.2605], ["H", "4c", 0.0768, 0.8118, 0.7283], ["H", "4c", 0.0815, 0.4645, 0.9268], ["H", "4c", 0.0859, 0.136, 0.5476], ["H", "4c", 0.1388, 0.281, 0.2993], ["H", "4c", 0.137, 0.6298, 0.404], ["H", "4c", 0.147, 0.1472, 0.8304], ["H", "4c", 0.204, 0.7788, 0.1352], ["H", "4c", 0.2094, 0.7968, 0.9366], ["H", "4c", 0.2141, 0.8248, 0.7591], ["H", "4c", 0.2344, -0.0162, 0.5352], ["O", "2a", 0, 0.816, 0], ["O", "4c", 0.0694, 0.472, 0.1416], ["N", "4c", 0.2445, 0.142, 0.5766]], "relaxed_in": "r²SCAN+rVV10", "starting_structure": "a measured one from the Crystallography Open Database"}, "ground_state": {"method": "r²SCAN+rVV10", "program": "our DFT code", "energy_above_hull_meV_per_atom": 144, "magnetic_order": "none"}, "notes_on_the_results": {"notes": ["What a shell has below the lowest energy that is counted, as in the 2s bands of N, O and F, is left out, so its count can be short. That limit may run through a band here, so the marks and centres of H 1s and N 2p may depend on it."]}, "run_times": {"this_property": ["Our DFT code, r²SCAN+rVV10 single point with density of states (69 atoms, 75 k-points, 605-point k-mesh for the density of states): 7.9 min on 16 vCPUs (Intel Xeon)."]}}